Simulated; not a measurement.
{"step": "BHF* → BH* + F*", "face": "Mo(111)", "about": "Part of a network of reactions for the thermal atomic layer deposition of Mo on itself. The slab was cut from the crystal at rev-vdW-DF2's lattice (a = 3.149 Å), and is 9.7 Å thick, with its lowest 50% of atoms held. In rev-vdW-DF2 its surface energy is 8% above that of the lowest face that was tried, (110). In rev-vdW-DF2's tests of this slab with Cl, CO and an adatom, a finer k-mesh than the energies' moved an energy of adsorption by up to 0.03 eV (1.5%), a wider cell (where the site was the same) by 0.010 eV (0.6%), and more held layers by 0.06 eV (3.7%), where the percentages are of those energies' mean size.", "method": "Plane-wave PAW DFT in our DFT code. rev-vdW-DF2 made the structures and vibrations, from starts that learned potentials proposed, and r²SCAN+rVV10, optB88-vdW and RPBE are single points on those structures. optB88-vdW is close kin to rev-vdW-DF2, so their agreement shows little, and RPBE has no dispersion, so it binds large fragments too weakly. A star marks what is adsorbed. Each fragment is alone in its cell on a clean face, where a film that grows is crowded and rough. Energies are electronic, with no zero-point energy unless they say so. The slab is Mo84, with its lowest 42 atoms held, in a cell of 1.20 nm² by 25 Å, with a dipole correction. Its k-mesh is 2×2 shifted for structures and 3×3 shifted for energies, which are extrapolated from a Gaussian smearing of 0.2 eV. Each energy had a search for lower electronic states. rev-vdW-DF2's also tested for a magnet, and the other methods have spin only where it found one. Wavenumbers are with the slab held still, so by the reduced mass the stretch of a bond to one of its atoms is too low, by up to about half where that atom is much the lighter. Reactants and products are each at their lowest found, and apart, from runs that aren't among those timed here. Atoms count as bonded within 1.22 times the sum of their covalent radii plus 0.1 Å, and hollows of different stacking aren't told apart.", "search": "The learned potential PET-MAD began 18 scans and 40 guesses with the bonds half made, and refined the lowest, which it also tried at 24 other places. Another learned potential climbed from 32 copies of the lowest tops. DFT tried 1 of the lowest paths, and a lower one may exist. Moves between sites and conformers are taken to be faster than the step. One calculator jumped between all these structures, which is the likely cause of any warning on its trajectory's energy.", "known_errors": ["Against 15 barriers of small molecules on Ru, Rh, Ir and NiAl, derived from measurements (three are those of functionals that match molecular beams, one of them RPBE), the mean absolute error was 0.41 eV (46% of the mean size) in rev-vdW-DF2, 0.50 (55%) in r²SCAN+rVV10, 0.35 (39%) in optB88-vdW and 0.16 (18%) in RPBE. On average rev-vdW-DF2 put the 7 from the gas 0.56 eV (77%) too low, the 5 splittings on the surface 0.29 eV (31%) too low and the 3 recombinations 0.28 eV (22%) too high. In rev-vdW-DF2, 29 differences between them of over 0.2 eV (0.87 on average) were 58% off, and 86% had the right sign. So rev-vdW-DF2 missed our pass mark (0.2 eV and 25%, with differences under 50% off and 85% right in sign). RPBE met it. Trends between faces are barely tested. No measured case had a halogen, a precursor or a large ligand, or was on Mo or a silicide.", "A random 162 steps were searched again on PET-MAD alone, about three times as hard and from another seed. In rev-vdW-DF2 its top was over 0.1 eV lower (about 14% of a typical barrier) in 24, and that much higher in 11. Only 10 of the lower ones were converged saddles that lead to the products, and those were at most 0.5 eV lower.", "As a test of the program alone, VASP made r²SCAN+rVV10 single points on the same structures for 1099 steps of smaller fragments without spin. Its barriers differed from our DFT code's by a mean 0.004 eV (0.6% of their mean size), and by at most 0.03."], "outcome": "The top is a saddle that was converged on DFT's forces, with a negative curvature along its mode. DFT relaxations from its two sides gave the structures before and after it. Those could stop at 0.05 eV/Å, so either may be a shelf and no true minimum.", "top_above_the_reactants_eV": {"rev-vdW-DF2": 0.36, "r²SCAN+rVV10": 0.39, "optB88-vdW": 0.35, "RPBE": 0.33, "range": "0.06 eV, 17% of their mean size (0.04 eV without RPBE)"}, "reaction_energy_eV": {"rev-vdW-DF2": -0.33, "r²SCAN+rVV10": -0.3, "optB88-vdW": -0.38, "RPBE": -0.51, "range": "0.21 eV, 55% of their mean size (0.08 eV without RPBE)", "signs": "agree"}, "rates": {"about": "By transition-state theory, at kT/h over the highest in free energy of the top and the two sides, with no tunnelling, diffusion or count of equivalent paths. Where two fragments meet, a constant is per site, and is to be multiplied by both coverages. The adsorbate's atoms vibrate harmonically on a rigid slab, with imaginary modes and those under 50 cm⁻¹ raised to that, which understates the entropy of what is loosely bound.", "°C": [200, 300, 400], "forward": {"rev-vdW-DF2_zero_point_change_to_the_top_eV": -0.04, "rev-vdW-DF2_prefactor_over_the_top_at_300_°C_per_s": "6.9e+12", "log10_rate_constant_per_s": {"rev-vdW-DF2": [9.4, 10.0, 10.5], "r²SCAN+rVV10": [9.0, 9.7, 10.2], "optB88-vdW": [9.5, 10.1, 10.5], "RPBE": [9.7, 10.3, 10.7], "range": [0.7, 0.6, 0.5], "range_without_RPBE": [0.5, 0.4, 0.3]}}, "backward": {"rev-vdW-DF2_zero_point_change_to_the_top_eV": 0.02, "rev-vdW-DF2_prefactor_over_the_top_at_300_°C_per_s": "8.1e+11", "log10_rate_constant_per_s": {"rev-vdW-DF2": [4.4, 5.7, 6.6], "r²SCAN+rVV10": [4.3, 5.6, 6.5], "optB88-vdW": [3.9, 5.3, 6.2], "RPBE": [2.7, 4.3, 5.4], "range": [1.7, 1.4, 1.2], "range_without_RPBE": [0.5, 0.4, 0.4]}}}, "in_rev-vdW-DF2": {"apart": {"BHF*": "B to 4 Mo; H to 1 Mo; F to 1 Mo", "BH*": "B to 5 Mo", "F*": "F to 1 Mo"}, "along_the_path": {"before": {"eV_against_the_top_on_the_structures_mesh": -0.36, "parting_B1–F3_Å": 1.44, "bonded": "B to 4 Mo; H to 1 Mo; F to 1 Mo"}, "top": {"eV_against_the_top_on_the_structures_mesh": 0.0, "parting_B1–F3_Å": 1.95, "bonded": "B to 4 Mo; H to 1 Mo; F to 1 Mo"}, "after": {"eV_against_the_top_on_the_structures_mesh": -0.71, "parting_B1–F3_Å": 3.59, "bonded": "B to 4 Mo; H to 1 Mo; F to 1 Mo"}}, "at_the_top": {"bonds_to_the_slab_Å": {"B1–Mo(s)": [2.15, 2.26, 2.61, 2.64], "H2–Mo(s)": [2.02], "F3–Mo(s)": [2.05]}, "own_bonds_Å": {"B1–H2": 1.27}, "bader_charge_e": -1.11, "bader_charges_e": {"B1": 0.15, "H2": -0.56, "F3": -0.71}, "work_function_eV": {"clean": 4.27, "with_it": 4.48}, "d_band_centre_of_the_bonded_atoms_when_clean_eV": -0.17, "largest_move_of_a_slab_atom_Å": 0.11, "wavenumbers_cm-1": "285i 92 123 311 413 480 511 1091 2067", "structure_Å": "B1 0.00 0.00 0.57; H2 -0.14 0.81 1.53; F3 -0.48 -1.46 1.78; Mo(s) 0.28 -0.31 -1.54; Mo(s) -2.26 0.18 -0.71; Mo(s) -0.58 2.12 0.06; Mo(s) -1.37 -2.21 0.09"}}, "run_times": ["a search for a fragment's poses with the learned potential PET-MAD (87 atoms): 168 s on 16 vCPUs (Intel Xeon).", "a search for a step's saddles with the learned potential PET-MAD (87 atoms): 374 s on 16 vCPUs (Intel Xeon).", "rev-vdW-DF2 search for a saddle and its ends in our DFT code, with the learned potential PET-MAD choosing the steps (87 atoms): 551 s on 16 vCPUs (AMD EPYC).", "rev-vdW-DF2 relaxation of a slab in our DFT code (84 atoms): 71 s on 16 vCPUs (Intel Xeon).", "rev-vdW-DF2 single point on a slab in our DFT code, with a search for lower electronic states, 3 runs (84 to 87 atoms): 55 to 929 s each on 16 vCPUs (AMD EPYC, Intel Xeon).", "r²SCAN+rVV10 single point on a slab in our DFT code, with a search for lower electronic states, 2 runs (84 to 87 atoms): 183 to 402 s each on 16 vCPUs (AMD EPYC).", "optB88-vdW single point on a slab in our DFT code, with a search for lower electronic states, 2 runs (84 to 87 atoms): 81 to 85 s each on 16 vCPUs (AMD EPYC, Intel Xeon).", "RPBE single point on a slab in our DFT code, with a search for lower electronic states, 2 runs (84 to 87 atoms): 69 to 168 s each on 16 vCPUs (AMD EPYC, Intel Xeon).", "searches for saddles and their ends with a learned potential, and not DFT (87 atoms): 13 s on one shared H100.", "rev-vdW-DF2 force constants of an adsorbate by finite differences in our DFT code (87 atoms): 448 s on 16 vCPUs (AMD EPYC)."]}